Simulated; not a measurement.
{"formula": "Ag2MgSbSe4", "space_group": "I-4", "property": "plasma frequency and Fermi velocity", "method": {"name": "r²SCAN+rVV10", "program": "The DFT code and BoltzTraP2 26.3.1", "known_error": "In our tests on 28 metals, its plasma frequencies missed the measured ones by 13% in the median and were mostly too high, most of all in the magnets Fe and FeSn, at 1.7 and 2.6 times the measured."}, "notes": ["BoltzTraP2 interpolated the bands from 456 irreducible k-points. The sums over the Fermi surface are at 300 K, without spin–orbit coupling. The plasma frequency is Drude's, unscreened. All electrons are taken to have one mean free path λ, which isn't calculated. Correlations that make electrons heavier are left out.", "These are the figures of the magnetic order that is given, and can change much with that order."], "caution": "The crystal's structure or ground state is in some doubt; see the notes after the results.", "values": {"plasma_frequency_eV": 1.42, "rms_fermi_velocity_1e5_m_per_s": 2.06, "resistivity_times_mean_free_path_1e-16_ohm_m2": 56.0, "lowest_plasma_frequency_eV": 0.81, "highest_plasma_frequency_eV": 1.65, "resistivity_times_mean_free_path_along_best_axis_1e-16_ohm_m2": 42.3, "resistivity_times_mean_free_path_along_worst_axis_1e-16_ohm_m2": 161, "spin_polarisation_of_current_percent": -16}, "structure": {"cell": {"a": 6.13, "c": 11.778}, "sites": [["Ag", "2a", 0, 0, 0], ["Ag", "2c", 0, 0.5, 0.25], ["Mg", "2b", 0, 0, 0.5], ["Sb", "2d", 0, 0.5, 0.75], ["Se", "8g", 0.244, 0.2475, 0.3778]], "relaxed_in": "r²SCAN+rVV10", "starting_structure": "a calculated one from the Alexandria database"}, "ground_state": {"method": "r²SCAN+rVV10", "program": "dft", "energy_above_hull_meV_per_atom": 123, "magnetic_order": "ferromagnetic", "kind_of_order_is_decided_in_this_method": false}, "notes_on_the_results": {"notes": ["The plasma frequency is 1.65 eV in the ab plane and 0.81 along c, with a root mean square of 1.42.", "The resistivity times λ is 42.3 × 10⁻¹⁶ Ω m² in the ab plane and 161 along c, with a harmonic mean of 56.0.", "The mean plasma frequency is 0.93 eV for the majority spin and 1.08 eV for the minority spin, which add in squares. In these sums the two spins have 0.32 and 0.19 states per eV and atom, with root-mean-square velocities of 1.69 and 2.57 × 10⁵ m/s. With one relaxation time, the current's spin polarisation is 16%, in favour of the minority spin.", "The remaining notes are on the crystal's structure and ground state.", "The magnetic order is undecided, since no order with opposed spins was tried. DFT often gives a metal weak moments that the real one lacks, so this one's may not be real."]}, "run_times": {"this_property": ["r²SCAN+rVV10 single point with band energies, 5 runs (8 atoms, 432 k-points, spin-polarised): from 41 s (bands at 67 k-points) to 2.0 min (bands at 320 k-points) on 16 vCPUs, summing to 6.6 min.", "BoltzTraP2, band interpolation and Boltzmann transport, 3 runs (8 atoms, 2 bands): from 2 s (67 irreducible k-points) to 3 s (456 irreducible k-points) on 4 vCPUs (AMD EPYC), summing to 7 s.", "Together these used 1.8 vCPU-hours."]}}